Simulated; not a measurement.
{"title": "A matched pair for the selective deposition of Mo: Mo(CO)₆, with EtSH as the inhibitor, on Mo(110) and on Si₃N₄", "precursor": "Mo(CO)₆ [hexacarbonylmolybdenum]", "inhibitor": "EtSH [ethanethiol]", "co-reactant": "H₂ [hydrogen]", "series": ["Selective deposition: Mo(CO)₆ [hexacarbonylmolybdenum], after each inhibitor, on two surfaces. The first is bare Mo(110), and the second is amorphous Si₃N₄ with 4.3 NH₂ and 4.3 NH per nm²"], "method": "Plane-wave PAW DFT, on periodic slabs. Learned potentials quenched any glass and proposed the poses and paths, and r²SCAN+rVV10 refined the lowest, so it gives the structures, bond lengths and charges. The other functionals' energies are single points on those structures, with hybrids only where the slab has a gap. A lower pose or path may exist, and only a few sorts of first reaction were searched. On a layer those were up to three sorts at what is left of the surface, and one attack on the inhibitor.", "known_errors": "Such calculations failed our test of whether they predict a measured selectivity. A kinetic rule, which we fixed beforehand, turned their energies into a call of growth on one surface, on the other, or with no selectivity. It was right for 22 of 50 published cases (44%), where always saying “no selectivity” is right for 25. Of the 25 selective cases it got 6 and had 3 backwards, and it called 9 of the other 25 selective. Where all the functionals agreed it was right for 19 of 38. On 24 further cases it got 11, as does that same guess. This tests the slabs, the energies and that rule together, and says nothing of any one energy's accuracy. The simpler comparisons of rates that are given here weren't tested themselves, and neither they nor the methods' agreement should be read as a forecast of whether or where a film grows. Each surface is one small, ideal patch, which is taken to stay as it is. A rate is that of the most reactive site that was found, however scarce, so a face with few such sites can seem as reactive as one with many. Steps, grain boundaries, dirt, later reactions, the precursor's decomposition in the gas and the growth of nuclei are left out, so a ratio of first steps' rates isn't a film's selectivity. This method's transition states missed our check against measurements: r²SCAN+rVV10 put 18 of 19, mostly of small molecules on silicon and metals, lower against the gas than experiments do, and was off by 0.38 eV on average (76% of their mean size, or 3.7 decades in a rate at 250 °C), and rev-vdW-DF2 by 0.30 eV (59%). A second check judged r²SCAN+rVV10's mean errors by pass marks that we fixed beforehand. Its measurements are mostly of small molecules, and its desorptions mostly of weakly bound ones, near 200 K. The 55 free-energy barriers to desorption from metals were 22% off, mostly too high, which passes, but is no better than guessing one value for all (rev-vdW-DF2 was 30% off, mostly too low, and misses). Without Au and Ag r²SCAN+rVV10's error is 32%, which would miss. The 31 on bare oxides and graphite were 18% off, which passes (rev-vdW-DF2 was 29% off, and misses). The 20 prefactors of desorption were 1.5 decades off, mostly too high, which only just passes, but is no better than guessing one value for all. The 16 free-energy barriers to a first reaction on metals were 26% off, mostly too low, which misses (rev-vdW-DF2 was 26% off, mostly too low, and misses). The 14 free-energy barriers to a layer's decomposition on metals were 51% off, mostly too high, which misses, and is no better than guessing one value for all (rev-vdW-DF2 was 50% off, and misses). The worst was four times too high, in a perfect layer that left its fragments no free site, and 3 more layers gave no value. The 10 chances that a precursor reacts at a collision were 4.2 decades off, too high in 8, which misses, and is no better than guessing one value for all (rev-vdW-DF2 was 4.0 decades off, too high in 8, and misses). About half of those references are our estimates from the dose that saturates a face, whereas the calculation is for its best site. The 12 chances that H₂ or CH₄ reacts at a collision with a metal were 1.6 decades off, too high in 12, which passes (rev-vdW-DF2 was 1.0 decades off, too high in 10, and passes). The 43 full layers' densities were 27% off, which misses. On metals the outcome was right for 42 of 43 molecules that react on heating, and 18 of 27 that leave whole, which misses. Another 5 of its slowest cases hadn't ended. No rate was checked for a precursor of Mo, Ru or Hf, on a native oxide, or for any precursor on a layer. The Si₃N₄ slab isn't in its lowest form. The values here count from the slab as it was prepared, unless they say otherwise.", "definitions": "Energies are electronic ones, in eV, with no zero-point term. A binding energy, a top and a reaction energy count from the surface and the molecule apart, and are negative where they lie lower. A reaction's top is its highest saddle, or what stands in for one, and its products may lie higher still. Its barrier is that top above the whole molecule's bound state, as it's given. No barrier was searched between that state and the gas or a path's start, so the desorption barrier is taken as the binding's size. A reaction's values are those of the site where its path was followed, and its product may lie lower at another. A table of the fastest reaction's rates takes each method's own fastest at each temperature. But on a layer each reaction's way in from the gas was followed too, and gives the top where it's the harder step. A layer's loss counts from the intact layer, with any co-reactant apart. It's that of one of the better-held molecules, so a weaker one may go sooner, and the last ones later. A method that has no value for it is given r²SCAN+rVV10's in the fates. Those and the uptakes are a freshly dosed layer's, before any co-reactant. A star marks what is bound to the surface, and ·H a molecule or ligand that has taken up a hydrogen.", "rates": {"about": "Rates are by transition-state theory, from each named method's energies on r²SCAN+rVV10's structures, with a value for each temperature. The spread is the range of the methods' logarithms. rev-vdW-DF2 and optB88-vdW are close kin, so their agreement shows little. Gases are ideal, with their translation, rigid rotation, symmetry number and spin. Calculated vibrations are r²SCAN+rVV10's harmonic ones, of the whole molecule and of the surface's light atoms that it engages. A small imaginary one counts as real, and any under 50 cm⁻¹ is raised to that. Estimated vibrations come from a rule of ours, which turns a gas's rigid motions into soft vibrations and is fitted to calculated ones, so their prefactors are only typical ones. On 919 calculated states, most of them outside that fit, it misses the free energy's thermal part by 12% on average (about 13-fold in a rate at 280 °C), and by far more with bulky ligands, so it's shifted to match a like calculated state where there is one. For a bulky precursor that is bonded or reacting on an insulator's layer, that shift instead comes from fits of ours to how tightly its structure is held, made on about 4,000 calculated states. With each face left out in turn, they miss those states' thermal part by 5% on average (about threefold in a rate at 250 °C). They're less sure in the most crowded states, and at a top that is no saddle. On a conductor's layer the same fits are used, and are less sure, since they were made on insulators. They're corrected there by half of their mean miss on the clean face, for that precursor or else for others. Every site is taken to cover 0.2 nm², to match the calculated one, to ignore its neighbours and to trap each molecule that strikes it while it's empty. Desorption follows from that by detailed balance. “At once” marks a constant over kT/h, about 10¹³ s⁻¹, where this theory fails and no spread is given. A reaction's rate is how fast an unreacted site is converted for good, if that were its only reaction. A product can fall back until its by-product leaves, or until a further step uses it up, which is assumed to take a second. Only the time that a site spends unreacted is counted, so a rate can exceed that step's. A reaction with no barrier, whose product lies below the bound molecule, is taken straight from the gas, with no wait as that molecule, so its rate is an upper limit. A layer's group that leaves as a molecule counts as lost only once it's in the gas. An H atom that splits off an arriving molecule on a metal is assumed not to return. The rate includes the wait for a molecule, so it can't exceed the collisions, and methods that all reach that limit may still differ on the barrier. Tunnelling, other conformers and a weakly bound molecule's free gliding are left out, so the spread isn't the whole error. These are single steps on an ideal face, and not rates of growth.", "celsius": [150, 250, 350], "pressures_Pa": {"precursor": 10, "inhibitor": 100, "co-reactant": 100}}, "surfaces": {"Mo(110)": {"is": "bare Mo(110)", "work_function_eV": {"r²SCAN+rVV10": 4.74}}, "Si₃N₄": {"is": "amorphous Si₃N₄ with 4.3 NH₂ and 4.3 NH per nm²", "note": "This is one patch of 1.2 nm² of one glass, whose sites differ from each other and from other patches'. Its top has tetrahedra that share an edge, which may be unusually reactive.", "slab's_band_edges_from_the_vacuum_eV": {"r²SCAN+rVV10": {"highest_filled": -4.53, "lowest_empty": -0.76}, "HSE06-D3(BJ)": {"highest_filled": -5.15, "lowest_empty": -0.75}}}}, "precursor_on_the_clean_surfaces": {"Mo(110)": {"doubts": ["Some of these results are doubtful; see the notes after them."], "whole_molecule": {"held_by": "9 bonds between its C and the face's Mo, 4 bonds between its Mo and the face's Mo and 5 bonds between its O and the face's Mo", "shortest_distances_Å": {"its C to the face's Mo": 2.02, "its Mo to the face's Mo": 2.69, "its O to the face's Mo": 2.12}, "its_most_stretched_bond": "Mo–C, by 22%", "bader_charge_of_the_bound_molecule_e": -3.18, "binding_energy_eV": {"r²SCAN+rVV10": -5.35, "rev-vdW-DF2": -4.77, "optB88-vdW": -4.51, "spread": "0.84 eV (16%)"}, "vibrations": "calculated", "desorption": {"log10_prefactor_per_second_at_250_C": 20.0, "log10_rate_constant_per_second": {"r²SCAN+rVV10": [-44.3, -32.0, -23.7], "rev-vdW-DF2": [-37.4, -26.4, -19.0], "optB88-vdW": [-34.3, -23.9, -16.9], "spread": [10.0, 8.1, 6.8]}}}, "fastest_reaction_by_r²SCAN+rVV10_at_250_C": {"equation": "Mo(CO)₆ → Mo(CO)₅* + CO*", "doubts": ["Some of these results are doubtful; see the notes after them."], "sort": "scission of its Mo–CO bond", "lengths_at_its_top_Å": {"Mo–C, parting": 2.7}, "bader_charge_of_the_gas's_atoms_at_its_end_e": -3.06, "reaction_energy_eV": {"r²SCAN+rVV10": -5.92, "rev-vdW-DF2": -5.3, "optB88-vdW": -5.03, "spread": "0.89 eV (15%)"}, "vibrations": "calculated", "log10_prefactor_per_second_at_250_C": 12.5, "notes_on_the_results": {"doubts": ["One of its bonds parts where no saddle was located, so its saddle is that of another stage.", "Its reaction energy is that of a lower form of the product, to which no way was calculated."]}}, "notes_on_the_results": {"doubts": ["The bound molecule has a bond far longer than in the gas (Mo–C, by 22%), so it's only loosely called whole."]}}, "Si₃N₄": {"whole_molecule": {"held_by": "1 hydrogen bond between its O and the face's H", "shortest_distances_Å": {"its O to the face's H": 2.25}, "bader_charge_of_the_bound_molecule_e": -0.04, "binding_energy_eV": {"r²SCAN+rVV10": -0.55, "rev-vdW-DF2": -0.41, "optB88-vdW": -0.62, "HSE06-D3(BJ)": -0.67, "ωB97M-V": -0.6, "spread": "0.26 eV (47%)"}, "vibrations": "calculated", "desorption": {"log10_prefactor_per_second_at_250_C": 16.8, "log10_rate_constant_per_second": {"r²SCAN+rVV10": [11.6, 12.6, "at once"], "rev-vdW-DF2": ["at once", "at once", "at once"], "optB88-vdW": [10.7, 11.9, 12.7], "HSE06-D3(BJ)": [10.1, 11.4, 12.3], "ωB97M-V": [10.9, 12.1, 12.8]}}}, "fastest_reaction_by_r²SCAN+rVV10_at_250_C": {"equation": "Mo(CO)₆ → Mo(CO)₅* + CO", "sort": "loss of its CO to the gas", "lengths_at_its_top_Å": {"Mo–C, parting": 2.66, "Mo–N, forming": 2.89}, "reaction_energy_with_the_by_product_in_the_gas_eV": {"r²SCAN+rVV10": -0.04, "rev-vdW-DF2": 0.04, "optB88-vdW": -0.15, "HSE06-D3(BJ)": -0.2, "ωB97M-V": -0.19, "spread": "0.24 eV"}, "desorption_barrier_of_the_by_product_eV": {"r²SCAN+rVV10": 0.32, "rev-vdW-DF2": 0.29, "optB88-vdW": 0.37, "HSE06-D3(BJ)": 0.35, "ωB97M-V": 0.32, "spread": "0.08 eV (25%)"}, "vibrations": "calculated", "log10_prefactor_per_second_at_250_C": 12.6}, "other_reactions": [{"equation": "Mo(CO)₆ → MoC₆O₆(NH₂)*, with what it took from the face in brackets", "doubts": ["Some of these results are doubtful; see the notes after them."], "r²SCAN+rVV10": {"reaction_energy_eV": -0.6}, "notes_on_the_results": {"doubts": ["Its reaction energy is that of a lower form of the product, to which no way was calculated."]}}]}}, "inhibitor_on_the_clean_surfaces": {"Mo(110)": {"whole_molecule": {"held_by": "2 bonds between its S and the face's Mo", "shortest_distances_Å": {"its S to the face's Mo": 2.43}, "bader_charge_of_the_bound_molecule_e": -0.21, "binding_energy_eV": {"r²SCAN+rVV10": -1.92, "rev-vdW-DF2": -1.73, "optB88-vdW": -1.69, "spread": "0.23 eV (12%)"}, "vibrations": "calculated", "desorption": {"log10_prefactor_per_second_at_250_C": 17.3, "log10_rate_constant_per_second": {"r²SCAN+rVV10": [-4.4, -0.2, 2.6], "rev-vdW-DF2": [-2.2, 1.5, 4.0], "optB88-vdW": [-1.7, 1.9, 4.4], "spread": [2.7, 2.1, 1.8]}}}, "fastest_reaction_by_r²SCAN+rVV10_at_250_C": {"equation": "EtSH → C₂H₅S* + H*", "doubts": ["Some of these results are doubtful; see the notes after them."], "sort": "a reaction in which its S–H bond parts", "bader_charge_of_the_gas's_atoms_at_its_end_e": -1.07, "vibrations": "calculated", "notes_on_the_results": {"doubts": ["No barrier was found on the path to its product, so its rate is an upper limit."]}}, "other_reactions": [{"equation": "EtSH → SEt* + H*, by S–H scission"}, {"equation": "EtSH → C₂H₅S* + H*, by C–H scission"}]}, "Si₃N₄": {"whole_molecule": {"held_by": "1 hydrogen bond between its H and the face's N and 1 hydrogen bond between its S and the face's H", "shortest_distances_Å": {"its H to the face's N": 2.01, "its S to the face's H": 2.49}, "bader_charge_of_the_bound_molecule_e": -0.04, "binding_energy_eV": {"r²SCAN+rVV10": -0.67, "rev-vdW-DF2": -0.62, "optB88-vdW": -0.74, "HSE06-D3(BJ)": -0.76, "ωB97M-V": -0.64, "spread": "0.14 eV (21%)"}, "vibrations": "calculated", "desorption": {"log10_prefactor_per_second_at_250_C": 16.5, "log10_rate_constant_per_second": {"r²SCAN+rVV10": [9.7, 11.1, 11.9], "rev-vdW-DF2": [10.3, 11.5, 12.3], "optB88-vdW": [8.9, 10.3, 11.3], "HSE06-D3(BJ)": [8.6, 10.1, 11.2], "ωB97M-V": [10.0, 11.3, 12.1], "spread": [1.7, 1.4, 1.1]}}}, "fastest_reaction_by_r²SCAN+rVV10_at_250_C": {"equation": "NH₂* + EtSH → SEt* + NH₃", "sort": "condensation of its S–H with the face's N–H group", "lengths_at_its_top_Å": {"S–H, parting": 2.35, "H–N, forming": 1.03, "Si–S, forming": 2.82}, "desorption_barrier_of_the_by_product_eV": {"r²SCAN+rVV10": 0.52, "rev-vdW-DF2": 0.49, "optB88-vdW": 0.54, "HSE06-D3(BJ)": 0.54, "ωB97M-V": 0.52, "spread": "0.05 eV (10%)"}, "vibrations": "calculated", "log10_prefactor_per_second_at_250_C": 11.8}, "other_reactions": [{"equation": "EtSH → SEt* + H*, by S–H scission, opening one of the face's Si–N bonds", "notes_on_the_results": {"doubts": ["At 250 °C its product mostly falls back."]}}]}}, "inhibitor_layers": {"Mo(110)": {"form": "a layer of C₂H₅S from EtSH, held by S–Mo bonds (EtSH → C₂H₅S* + ½ H₂)", "molecules_in_the_cell": 9, "molecules_per_nm2": 5.9, "height_Å": 5.4, "bonds_to_the_face": {"S–Mo": {"for_each_molecule": 3.0, "mean_Å": 2.49}}, "share_of_the_face_hidden_from_above": 0.97, "widest_opening_from_above_Å": 0.5, "widest_opening_with_one_missing_Å": 0.9, "energy_of_adding_the_first_eV": {"r²SCAN+rVV10": -2.87, "rev-vdW-DF2": -2.68, "optB88-vdW": -2.63, "spread": "0.24 eV (8%)"}, "loss_by_heat": {"equation": "C₂H₅S* → C₂H₅* + S*", "doubts": ["Some of these results are doubtful; see the notes after them."], "reaction_energy_eV": {"r²SCAN+rVV10": 0.01, "rev-vdW-DF2": -0.01, "optB88-vdW": -0.02, "spread": "0.03 eV"}, "vibrations": "calculated and estimated", "log10_rate_of_crossing_its_top_per_molecule_per_second": {"r²SCAN+rVV10": [7.0, 8.2, 9.1], "rev-vdW-DF2": [8.2, 9.2, 9.9], "optB88-vdW": [8.2, 9.2, 9.9], "spread": [1.2, 1.0, 0.8]}, "notes_on_the_results": {"doubts": ["By r²SCAN+rVV10 at 250 °C its product mostly falls back, so its rate of crossing is an upper limit on its decomposing by this path.", "In C₂H₅S* → C₂H₅* + S* nothing was followed to the gas. Its products lie where the path ended, which may be far above their lowest places. So the molecule may decompose nearly as fast as it crosses that top.", "The layer is crowded, in that its weakest molecule gains 0.7 eV less than a lone one in r²SCAN+rVV10. Any one molecule's loss can relieve that, so a fast loss may only thin the layer."]}}, "loss_by_H₂": {"equation": "C₂H₅S* + H₂ → EtSH + H*", "doubts": ["Where a top has no imaginary vibration, its softest one is taken as the reaction's.", "Some of these results are doubtful; see the notes after them."], "reaction_energy_with_the_by_product_in_the_gas_eV": {"r²SCAN+rVV10": 1.58, "rev-vdW-DF2": 1.5, "optB88-vdW": 1.61, "spread": "0.11 eV (7%)"}, "vibrations": "calculated", "log10_rate_per_molecule_per_second": {"r²SCAN+rVV10": [-10.8, -6.6, -4.4], "rev-vdW-DF2": [-9.2, -5.9, -4.1], "optB88-vdW": [-10.5, -7.0, -4.9], "spread": [1.6, 1.1, 0.8]}, "notes_on_the_results": {"doubts": ["Its top has no imaginary vibration among the atoms that were moved, so it's very flat, or needs more of the face to move.", "This is of H₂'s binding. No bound state of the whole molecule was found.", "The layer is crowded, in that its weakest molecule gains 0.7 eV less than a lone one in r²SCAN+rVV10. Any one molecule's loss can relieve that, so a fast loss may only thin the layer."]}}}, "Si₃N₄": {"form": "a layer of C₂H₅S from EtSH, held by S–Si bonds, in place of some of the face's NH₂ (EtSH + NH₂* → C₂H₅S* + NH₃)", "molecules_in_the_cell": 4, "molecules_per_nm2": 3.4, "height_Å": 2.5, "bonds_to_the_face": {"S–Si": {"for_each_molecule": 1.0, "mean_Å": 2.16}}, "share_of_the_face_hidden_from_above": 0.76, "widest_opening_from_above_Å": 2.5, "widest_opening_with_one_missing_Å": 4.9, "face's_protons_left_in_the_cell": {"N–H": 7}, "energy_of_adding_the_first_eV": {"r²SCAN+rVV10": -0.31, "rev-vdW-DF2": -0.34, "optB88-vdW": -0.4, "HSE06-D3(BJ)": -0.48, "ωB97M-V": -0.33, "spread": "0.17 eV (55%)"}, "notes_on_the_results": {"doubts": ["By r²SCAN+rVV10 this form wouldn't be taken up in 100 s at 100 Pa and then stay for a second, between 100 and 300 °C, so the layer may not form."]}}}, "precursor_on_a_full_layer": {"Mo(110)": {"note": "These take the layer as given, though r²SCAN+rVV10 doesn't show it to stay at 150 or 250 or 350 °C.", "cell": "1.54 nm², with 160 atoms in the slab and its layer, 2×2 k-points and a cutoff of 540 eV", "not_searched": ["The products of scission of its Mo–CO bond didn't keep their bonds as DFT relaxed them."], "whole_molecule": {"held_by": "no bond or hydrogen bond, going by distances", "shortest_distances_Å": {"its O to an inhibitor's H": 2.58}, "height_of_its_Mo_above_the_undisturbed_layer's_highest_heavy_atom_Å": 3.6, "bader_charge_of_the_bound_molecule_e": -0.18, "binding_energy_eV": {"r²SCAN+rVV10": -0.46, "rev-vdW-DF2": -0.38, "optB88-vdW": -0.57, "spread": "0.19 eV (41%)"}, "vibrations": "estimated", "desorption": {"log10_rate_constant_per_second": {"r²SCAN+rVV10": [12.3, "at once", "at once"], "rev-vdW-DF2": ["at once", "at once", "at once"], "optB88-vdW": [11.0, 12.0, 12.7]}}}}, "Si₃N₄": "It wasn't calculated, since this layer isn't shown to stay at any of these temperatures, by any of the methods."}, "precursor_on_a_layer_with_one_molecule_missing": {"Mo(110)": {"note": "These take the layer as given, though r²SCAN+rVV10 doesn't show it to stay at 150 or 250 or 350 °C.", "cell": "1.54 nm², with 152 atoms in the slab and its layer, 2×2 k-points and a cutoff of 540 eV", "whole_molecule": {"held_by": "no bond or hydrogen bond, going by distances", "shortest_distances_Å": {"its O to an inhibitor's H": 2.53}, "height_of_its_Mo_above_the_undisturbed_layer's_highest_heavy_atom_Å": 2.1, "bader_charge_of_the_bound_molecule_e": -0.17, "binding_energy_eV": {"r²SCAN+rVV10": -0.35, "rev-vdW-DF2": -0.08, "optB88-vdW": -0.27, "spread": "0.27 eV (77%)"}, "vibrations": "estimated", "desorption": {"log10_rate_constant_per_second": {"r²SCAN+rVV10": ["at once", "at once", "at once"], "rev-vdW-DF2": ["at once", "at once", "at once"], "optB88-vdW": ["at once", "at once", "at once"]}}}}, "Si₃N₄": "It wasn't calculated, since this layer isn't shown to stay at any of these temperatures, by any of the methods."}, "comparison": {"about": "These are calculated steps on ideal slabs, and no forecast of whether or where a film grows, even where the methods agree. A rule that we built on such steps called 22 of 50 published cases of selective deposition rightly (44%), where always saying “no selectivity” gets 25. What follows comes from the same states as the rates above. The precursor's uptake is how often an empty site gains it for at least a second. Where the bound molecule stays that long, every collision is assumed to count, less any that a calculated saddle before that state turns back. Otherwise it's the collisions times the chance of its likeliest reaction that leaves its central atom there. It has a range where a product can fall back or carry that atom off, or where the whole molecule, if it ignored its neighbours, would fill most sites but leaves within a second, as the further step that uses that state up takes a second or no time. Where r²SCAN+rVV10 has a by-product leave within that second, its calculated exit is the further step, and gives no range. By our own criterion the inhibitor stays where a lone molecule takes the layer's form within 100 s at 100 Pa, and then can't return to the gas within a second. A form that loses an H to a metal, or an acidic one to a bare metallic nitride's N or a metal's adsorbed O (whose hop to the metal is assumed), stays instead unless it's over 0.2 eV uphill in free energy, with that H adsorbed or gone as H₂ at 0.1 Pa, and always where we lack the H's energy. The layer is then taken to be complete, unless heat removes one of its molecules, or takes one over the top of a scission on a metal (other than a β hydrogen's), within a second, which may only thin it, and the precursor then has no rate. Nor has it where a form that wouldn't last crosses such a top, or loses one of two fragments other than H, sooner than it returns to the gas. Otherwise, where no form stays the surface is taken to be clean, though a few molecules may still break there, and where only another form does, whose layer wasn't calculated, the precursor has no rate. A layer is full by our own cut-off on what a further molecule gains, and a missing molecule's site is as it was before the inhibitor came. Further bonds, cross-links and reactions of a molecule's leftover ligands are left out, and only a few sorts of loss were searched. A form that has given off a by-product is assumed not to return, though on a hydroxylated oxide it might, by taking a neighbouring OH's proton.", "the_inhibitor's_fate": {"Mo(110)": {"r²SCAN+rVV10": ["thins or decomposes", "thins or decomposes", "thins or decomposes"], "rev-vdW-DF2": ["thins or decomposes", "thins or decomposes", "thins or decomposes"], "optB88-vdW": ["thins or decomposes", "thins or decomposes", "thins or decomposes"]}, "Si₃N₄": {"r²SCAN+rVV10": ["reacts too slowly to stay", "reacts too slowly to stay", "reacts too slowly to stay"], "rev-vdW-DF2": ["reacts too slowly to stay", "reacts too slowly to stay", "reacts too slowly to stay"], "optB88-vdW": ["reacts too slowly to stay", "reacts too slowly to stay", "reacts too slowly to stay"], "HSE06-D3(BJ)": ["reacts too slowly to stay", "reacts too slowly to stay", "reacts too slowly to stay"], "ωB97M-V": ["reacts too slowly to stay", "reacts too slowly to stay", "reacts too slowly to stay"]}}, "log10_of_the_precursor's_uptake_on_Mo(110)_over_that_on_Si₃N₄": {"without the inhibitor": {"r²SCAN+rVV10": [11.8, 10.3, 9.3], "rev-vdW-DF2": [13.2, 11.5, 10.3], "optB88-vdW": [10.4, 9.2, 8.4], "spread": [2.8, 2.3, 1.9]}}, "at_250_C": {"the inhibitor": "By r²SCAN+rVV10, on Mo(110) the inhibitor thins or decomposes, and on Si₃N₄ it reacts too slowly to stay. On Mo(110) heat breaks up a better-held molecule of the layer in very roughly 10^-8 s (C₂H₅S* → C₂H₅* + S*, +0.0 eV), though its fragments may rejoin. What that leaves can differ from the calculated gap.", "without the inhibitor": "By r²SCAN+rVV10, on Mo(110) the precursor binds by 5.4 eV and stays, and is assumed to be taken up at every collision, which is an upper limit, as any barrier on its way in is left out. On Mo(110) its bound state already has a bond far longer than in the gas, and so is partly reacted. On Si₃N₄ the precursor is taken up by reacting (Mo(CO)₆ → Mo(CO)₅* + CO), at about 10^-6 s⁻¹. Its calculated uptake is at least tenfold faster on Mo(110) by all 3 methods."}}}